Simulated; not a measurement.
{"formula": "AlSb", "space_group": "F-43m", "property": "the optical frequencies, with the atoms that move in each", "method": {"name": "lattice dynamics at Γ, starting from the crystal as relaxed in r²SCAN+rVV10", "program": "our DFT code", "run_in": "r²SCAN+rVV10", "as_run": ["Our DFT code calculated the vibrations at Γ from displacements in r²SCAN+rVV10, for the relaxed crystal."], "in_general": "The harmonic frequencies at the zone centre of the primitive cell are calculated in the ground state's own method and magnetic order, for a metal or an insulator. They leave out the longitudinal shift, anharmonicity and the rest of the zone, so they can't show that a crystal is stable. Against 15 or more crystals' measurements, r²SCAN's and HSE06's highest frequency was typically 2 or 3% off, more if soft. Our DFT code gives the force constants, or VASP the forces on displaced atoms, from which our own scripts take them. The scripts impose the crystal's symmetry and the acoustic sum rule, and find the modes."}, "notes": ["Our DFT code calculated the vibrations at Γ from displacements in r²SCAN+rVV10, for the relaxed crystal."], "values": {"lowest_optical_vibration_at_Γ_in_cm⁻¹": 317, "highest_vibration_at_Γ_without_the_longitudinal_shift_in_cm⁻¹": 317}, "structure": {"cell": {"a": 6.159}, "sites": [["Al", "4a", 0, 0, 0], ["Sb", "4c", 0.25, 0.25, 0.25]], "relaxed_in": "r²SCAN+rVV10", "starting_structure": "a measured one from the Crystallography Open Database"}, "notes_on_the_results": {"notes": ["Optical vibrations at Γ in cm⁻¹: 317 (×3). Its kinetic energy is 82% Al and 18% Sb. In a polar crystal these are the transverse frequencies.", "Each element's frequency in cm⁻¹, if one of its atoms moved in every primitive cell, all in step, with the other atoms held, as a root mean square over sites and directions: Al 287 and Sb 135. The root mean square of all the frequencies at Γ, with the three acoustic ones as zero, is 224 cm⁻¹."]}, "run_times": {"this_calculation": ["Our DFT code, r²SCAN+rVV10 finite-difference Γ-point phonons with their ground state (2 atoms, 6×6×6 k-mesh): 12 s on 4 vCPUs (Intel Xeon)."]}}